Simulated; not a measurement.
{"formula": "RhAuSb6", "space_group": "C2/m", "property": "plasma frequency and Fermi velocity", "method": {"name": "r²SCAN+rVV10", "program": "The DFT code and BoltzTraP2 26.3.1", "known_error": "In our tests on 28 metals, its plasma frequencies missed the measured ones by 13% in the median and were mostly too high, most of all in the magnets Fe and FeSn, at 1.7 and 2.6 times the measured."}, "notes": ["BoltzTraP2 interpolated the bands from 2858 irreducible k-points. The sums over the Fermi surface are at 300 K, without spin–orbit coupling. The plasma frequency is Drude's, unscreened. All electrons are taken to have one mean free path λ, which isn't calculated. Correlations that make electrons heavier are left out."], "values": {"plasma_frequency_eV": 3.05, "rms_fermi_velocity_1e5_m_per_s": 4.41, "resistivity_times_mean_free_path_1e-16_ohm_m2": 25.4, "lowest_plasma_frequency_eV": 2.79, "highest_plasma_frequency_eV": 3.38, "resistivity_times_mean_free_path_along_best_axis_1e-16_ohm_m2": 22.0, "resistivity_times_mean_free_path_along_worst_axis_1e-16_ohm_m2": 28.1}, "structure": {"cell": {"a": 13.35, "b": 9.442, "c": 9.512, "beta": 134.32}, "sites": [["Rh", "4e", 0.25, 0.25, 0], ["Au", "4f", 0.25, 0.25, 0.5], ["Sb", "4i", 0.1443, 0, 0.2959], ["Sb", "4i", 0.1643, 0, 0.0106], ["Sb", "8j", 0.0093, 0.3474, 0.8554], ["Sb", "8j", 0.1515, 0.155, 0.6619]], "relaxed_in": "r²SCAN+rVV10", "starting_structure": "a calculated one from the Alexandria database"}, "ground_state": {"method": "r²SCAN+rVV10", "program": "dft", "energy_above_hull_meV_per_atom": 80, "magnetic_order": "none"}, "notes_on_the_results": {"notes": ["The plasma frequency is 3.38 eV at 6° from c, 2.96 along b and 2.79 at 6° from the normal to the bc plane, with a root mean square of 3.05. On their own k-mesh, these sums have 0.49 states per eV and atom at the Fermi level.", "The resistivity times λ is 22.0 × 10⁻¹⁶ Ω m² at 5° from c, 26.9 along b and 28.1 at 5° from the normal to the bc plane, with a harmonic mean of 25.4."]}, "run_times": {"this_property": ["r²SCAN+rVV10 single point with band energies, 11 runs (16 atoms, 105 k-points): from 21 s (bands at 57 k-points) to 3.0 min (bands at 953 k-points) on 16 vCPUs, summing to 17 min.", "BoltzTraP2, band interpolation and Boltzmann transport, 5 runs (16 atoms, 6 bands): from 2 s (57 irreducible k-points) to 38 s (2,858 irreducible k-points) on 4 vCPUs (AMD EPYC), summing to 53 s.", "Together these used 4.6 vCPU-hours."]}}